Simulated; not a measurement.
{"formula": "Sc2MgPt2", "space_group": "Immm", "property": "Bader charges", "method": {"name": "r²SCAN, with Bader's analysis of the density", "program": "our DFT code", "known_error": "In our tests on over 100 crystals, our DFT code's and VASP's mean charges of an element differed by 0.01 e in the median, and by about 0.3 e at most, in perchlorates, where our DFT code's match a calculation with all the electrons."}, "notes": ["A Bader charge is not an oxidation state: in a salt it's usually smaller, and in an alloy it also counts how the atoms share the space.", "Our own script averages the atoms' charges, and gives any maximum of the density on a bond between two like atoms of a non-metal or metalloid to those atoms.", "Electrons between the atoms, as in an electride, count as an atom's unless the density has a maximum there.", "The values leave out spin–orbit coupling."], "caution": "The crystal's structure or ground state is in some doubt; see the notes after the results.", "structure": {"cell": {"a": 4.351, "b": 5.652, "c": 7.653}, "sites": [["Sc", "4i", 0, 0, 0.2998], ["Mg", "2b", 0, 0.5, 0.5], ["Pt", "4g", 0, 0.2666, 0]], "relaxed_in": "r²SCAN", "starting_structure": "a calculated one from the Alexandria database"}, "values": {"mean_charges_e": {"Sc": 1.6, "Mg": 1.51, "Pt": -2.36}, "mean_basin_volumes_Å3": {"Sc": 11.6, "Mg": 6.4, "Pt": 32.3}}, "ground_state": {"method": "r²SCAN", "program": "our DFT code", "energy_above_hull_meV_per_atom": 35, "magnetic_order": "none"}, "notes_on_the_results": {"notes": ["The remaining notes are on the crystal's structure and ground state.", "Another structure of this formula, one from OQMD in space group P4/mbm, lies 15 meV per atom below the crystal."]}, "run_times": {"this_property": ["Our DFT code, r²SCAN single point with Bader charges (5 atoms, 1,152 k-points): 34 s on 4 vCPUs (Intel Xeon)."]}}